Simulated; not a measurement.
{"material": "bilayer InGaS₃", "family": "van der Waals bilayers", "design": {"layer": "InGaS3"}, "joint": "bilayer InGaS₃", "method": "Two layers in vacuum, at 0 K, with their atoms and lattice relaxed in r²SCAN+rVV10 (PAW, 500 eV, and 700 eV for the lattice). They are also pressed up to 1.2 Å closer and relaxed again, and the lower minimum is kept. Stiffnesses are those between the layers' centres of mass, with each plane of atoms free to move as a whole, and that for shear is the mean of two directions. The parted layers keep the joint's lattice. Where a crystal has two unlike gaps that alternate, only one is calculated. Band gaps are found on a k-mesh, where any spin–orbit shift is r²SCAN's, and any shift to HSE06 is interpolated from a mesh that may be coarser. Energies and forces have no spin–orbit coupling or dipole correction. No other stacking, magnetic order or charge-density wave is sought.", "check_against_measurements": {"summary": "Against the shear modes of few-layer graphene, hBN and 18 stacks of chalcogenides, measured by Raman scattering or pump and probe, the mean shear stiffness was 38% off in a change between two of them, and it met the check's bar only without Bi₂Te₃ (Zhao et al., 2014), which had been set aside beforehand. It was too low in every case, and by 26 to 62% in the tellurides, among them MnBi₂Te₄ (Bartram et al., 2022), the only magnet or ternary, and one crystal's softer direction was threefold off (Froehlicher et al., 2017). Against breathing modes the normal stiffness was too low in 17 of 20 crystals, and most of its error is from Bi₂Te₃ and MnBi₂Te₄, whose measurements others contradict. The gap was 0.15 Å wider on average than 26 bulk crystals' (Crystallography Open Database), or 0.08 Å without the four whose outermost atoms are pnictogens. The work of separation missed its bar, and at 0.19 J/m² off in a change did no better than predicting none.", "properties": {"shear stiffness": {"bar": "met", "least_change_taken_as_resolved": "40%"}, "normal stiffness": {"bar": "missed, with an error in a change of 76% on all 20 crystals, against a bar of 28%, and 104% for predicting no change", "least_change_taken_as_resolved": "80%"}, "gap between the layers": {"bar": "missed, with an error in a change of 0.33 Å, against a bar of 0.15, and 0.64 for predicting no change", "least_change_taken_as_resolved": "0.35 Å"}}, "failed": {"work of separation": "an error in a change of 0.19 J/m², against a bar of 0.10 and 0.19 for predicting no change"}}, "start": "The layers began as they lie in a library's structure of the crystal, which a learned potential had relaxed. Their gap began at 2.98 Å. Once relaxed, they were pressed 1.2 Å closer and relaxed again, which led to the same energy, within 0.002 J/m².", "spins": "The calculation has no spin polarisation.", "k_mesh": [14, 9], "values": {"normal_stiffness_GPa_per_nm": 44.4, "breathing_mode_per_cm": 24.9, "breathing_mode_share_of_rigid_motion": 0.99, "shear_stiffness_GPa_per_nm": 11.4, "shear_modes_per_cm": [7.0, 16.0], "gap_between_outermost_nuclei_angstrom": 2.497, "nearest_atoms": "S–S", "nearest_distance_angstrom": 3.74, "work_of_separation_J_per_m2": 0.261, "rigid_pull_angstrom_and_J_per_m2": [[-0.3595, 0.0469], [-0.1795, 0.0097], [0.0005, 0.0], [0.1805, 0.0068], [0.3605, 0.0228], [0.5405, 0.0431], [0.7205, 0.0647], [0.9005, 0.0859], [1.0805, 0.1056]], "one_layer_as_it_lies_in_the_joint": {"method": "HSE06 plus r²SCAN's spin–orbit shift", "band_gap_eV": 3.17}, "bilayer": {"method": "HSE06 plus r²SCAN's spin–orbit shift", "band_gap_eV": 3.0}}, "structure_before_relaxing": {"lattice_angstrom": [[3.8418, 0.0, 0.0], [0.0, 6.2582, 0.0], [0.0, 0.0, 32.4]], "symbols": ["In", "S", "S", "S", "Ga", "S", "In", "Ga", "S", "S", "In", "S", "S", "S", "Ga", "S", "In", "Ga", "S", "S"], "positions_angstrom": [[1.921, 6.245, 9.509], [1.921, 4.721, 11.713], [0.0, 5.027, 8.293], [0.0, 1.592, 10.559], [0.0, 2.774, 8.536], [1.921, 1.848, 7.559], [0.0, 3.116, 12.763], [1.921, 5.903, 13.736], [1.921, 1.898, 13.979], [0.0, 4.977, 14.712], [0.0, 6.245, 19.637], [0.0, 4.721, 21.841], [1.921, 5.027, 18.421], [1.921, 1.592, 20.687], [1.921, 2.774, 18.664], [0.0, 1.848, 17.688], [1.921, 3.116, 22.891], [0.0, 5.903, 23.864], [0.0, 1.898, 24.107], [1.921, 4.977, 24.841]], "layer": [0, 0, 0, 0, 0, 0, 0, 0, 0, 0, 1, 1, 1, 1, 1, 1, 1, 1, 1, 1]}, "structure": {"lattice_angstrom": [[3.7574, 0.0, 0.0], [0.0, 6.1632, 0.0], [0.0, 0.0, 32.4]], "symbols": ["In", "S", "S", "S", "Ga", "S", "In", "Ga", "S", "S", "In", "S", "S", "S", "Ga", "S", "In", "Ga", "S", "S"], "positions_angstrom": [[1.879, 6.152, 9.776], [1.879, 4.671, 11.954], [0.0, 4.948, 8.55], [0.0, 1.583, 10.821], [0.0, 2.729, 8.794], [1.879, 1.807, 7.824], [0.0, 3.071, 12.99], [1.879, 5.811, 13.989], [1.879, 1.869, 14.215], [0.0, 4.881, 14.951], [0.0, 6.153, 19.409], [0.0, 4.665, 21.578], [1.879, 4.951, 18.185], [1.879, 1.589, 20.445], [1.879, 2.729, 18.411], [0.0, 1.8, 17.448], [1.879, 3.07, 22.624], [0.0, 5.811, 23.605], [0.0, 1.866, 23.85], [1.879, 4.889, 24.576]], "layer": [0, 0, 0, 0, 0, 0, 0, 0, 0, 0, 1, 1, 1, 1, 1, 1, 1, 1, 1, 1]}, "run_times": ["r²SCAN+rVV10 relaxation of the lattice in the DFT code, 2 runs (20 atoms): 803 to 899 s each on 16 vCPUs (Intel Xeon).", "r²SCAN+rVV10 relaxation, 3 runs (10 to 20 atoms): 53 to 152 s each on 16 vCPUs (AMD EPYC, Intel Xeon).", "r²SCAN+rVV10 single points, 15 runs (20 atoms): 136 to 931 s each on 16 vCPUs (AMD EPYC, Intel Xeon).", "r²SCAN+rVV10 band edges, 4 runs (10 to 20 atoms): 10 to 40 s each on 16 vCPUs (AMD EPYC).", "r²SCAN spin–orbit band edges (10 atoms): 83 s on 16 vCPUs (AMD EPYC).", "HSE06 band edges, 2 runs (10 to 20 atoms): 251 to 353 s each on 16 vCPUs (AMD EPYC, Intel Xeon).", "r²SCAN spin–orbit band edges (20 atoms): 241 s on 60 vCPUs (AMD EPYC)."]}